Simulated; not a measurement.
{"formula": "LuHPo", "space_group": "P-6m2", "property": "relaxed structure and formation energy", "method": {"name": "r²SCAN", "program": "our DFT code", "known_error": "On compounds other than oxides and halides in our tests, it missed measured formation enthalpies by 0.06 eV per atom and volumes by 1.6% on average."}, "notes": ["A learned potential took the relaxation's first steps, and DFT finished it. No distortion of lower symmetry was looked for, except any that an order of spins or orbitals brings, so the crystal may be unstable against one.", "The values with spin–orbit coupling rest on a further run, with no atom moved. All the others leave it out. In our tests on six compounds, our DFT code and VASP differed by 0.01 eV per atom on average in the coupling's effect on the formation energy.", "The hull is built from a list of measured and predicted phases of these elements, in the same method. Most of those were relaxed by a learned potential and then loosely by DFT, which in a few left the potential's cell as it was.", "Without spin–orbit coupling, which lowers free atoms of Tl, Pb, Bi and Po, the cohesive energy is too high.", "The density takes Po's mass number as 209.", "The formation energy leaves out zero-point energy, which matters with so much hydrogen.", "Our list of phases has no other structure of this formula, so none was compared.", "Nearly all the compounds of Po from which the hull is built are copies of like elements' compounds, so a missing competing phase is likelier than usual.", "Polonium has no stable isotope, so this crystal is radioactive.", "Without spin–orbit coupling, the gap in r²SCAN of a compound of Pb, Bi or Po can be far wider than the real one, as it is in PbTe and Bi₂Te₃.", "With spin–orbit coupling a gap in r²SCAN is usually too narrow, so it needn't be nearer the real one than the gap without."], "values": {"formation_energy_eV_per_atom": -0.943, "energy_above_hull_meV_per_atom": 39, "cohesive_energy_eV_per_atom": 3.89, "band_gap_eV": 1.62, "gap_is_direct": false, "least_direct_gap_eV": 1.88, "density_g_per_cm3": 10.85, "volume_Å3_per_atom": 19.64, "magnetic_order": "none", "formation_energy_with_spin_orbit_eV_per_atom": -0.867, "band_gap_with_spin_orbit_eV": 1.17, "least_direct_gap_with_spin_orbit_eV": 1.29, "dimensions_of_bonding": 3, "is_polar": false, "nearest_neighbours_Å": {"Lu–H": 2.3, "Lu–Po": 3.14}, "neighbours": {"Lu": "3 H at 2.30 Å and 6 Po at 3.14 Å [LuH₃ trigonal plane]", "H": "3 Lu at 2.30 Å [HLu₃ trigonal plane]", "Po": "6 Lu at 3.14 Å"}, "shortest_distances_of_other_pairs_Å": {"Lu–Lu": 3.98, "Po–Po": 3.98}, "lowest_mixture_of_other_formulas": [{"formula": "Lu2Po3", "space_group": "Fddd", "share_of_atoms": 0.556, "formation_energy_eV_per_atom": -1.22, "structure_is_by_analogy": true}, {"formula": "LuH3", "space_group": "P-3c1", "share_of_atoms": 0.444, "formation_energy_eV_per_atom": -0.685, "structure_is_from": "the Materials Project"}], "energy_above_that_mixture_meV_per_atom": 39}, "structure": {"cell": {"a": 3.985, "c": 4.285}, "sites": [["Lu", "1a", 0, 0, 0], ["H", "1c", "1/3", "2/3", 0], ["Po", "1f", "2/3", "1/3", 0.5]], "relaxed_in": "r²SCAN", "before_relaxation": {"source": "a guess, made by putting other elements into another crystal's structure, with its cell estimated from like compounds, by learned potentials and a fit to DFT's volumes", "space_group": "P-6m2", "cell": {"a": 3.986, "c": 4.291}, "sites": [["Lu", "1a", 0, 0, 0], ["H", "1c", "1/3", "2/3", 0], ["Po", "1f", "2/3", "1/3", 0.5]]}}, "notes_on_the_results": {"notes": ["Through its 3 H, Lu shares corners with 6 Lu (Lu–H–Lu 120°). That count leaves out Po.", "The formation energy is relative to hcp Lu (ferromagnetic in r²SCAN, unlike the real metal; the moments lower that metal by about 25 meV per Lu atom), H₂ molecules and simple cubic Po.", "The relaxed crystal is itself among the listed phases, one built by analogy with a form of LuHSe.", "No moments survive from a start with parallel spins.", "The band gap is indirect, from A to a point near k = (0.3, 0, 0). The least direct gap lies at A. Here k is in the reciprocal axes of the conventional cell."]}, "run_times": {"relaxation_and_ground_state": ["The learned potential PET-MAD, first guess at the structure, which DFT may not use (3 atoms): 10 s on 4 vCPUs (AMD EPYC).", "Our DFT code, r²SCAN single point, 3 runs (3 atoms): from 3 s (5×5×5 k-mesh) to 13 s (6×6×6 k-mesh, spin-polarised) on 4 vCPUs (AMD EPYC), summing to 24 s.", "Our DFT code, r²SCAN relaxation (3 atoms, 6×6×6 k-mesh, 7 steps): 22 s on 4 vCPUs (AMD EPYC).", "Our DFT code, r²SCAN single point with band energies, 2 runs (3 atoms, 6×6×6 k-mesh): 6 s (bands at 22 k-points) and 10 s (bands at 118 k-points) on 4 vCPUs (AMD EPYC).", "Our DFT code, r²SCAN+SOC single point with band energies, 2 runs (3 atoms, 5×5×5 k-mesh): 14 s (bands at 9 k-points) and 40 s (with a search for the band edges over many further k-points) on 4 vCPUs (AMD EPYC).", "Together these used 8.4 vCPU-minutes."]}}